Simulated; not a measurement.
{"formula": "CsPbTmBr6", "space_group": "P312", "property": "Bader charges", "method": {"name": "r²SCAN+rVV10, with Bader's analysis of the density", "program": "our DFT code", "known_error": "In our tests on ten compounds of lanthanides with 4f in the core, our DFT code's charge on the lanthanide was 0.03 to 0.08 e higher than VASP's, and no other element's differed by more."}, "notes": ["A Bader charge is not an oxidation state: in a salt it's usually smaller, and in an alloy it also counts how the atoms share the space.", "Our own script averages the atoms' charges, and gives any maximum of the density on a bond between two like atoms of a non-metal or metalloid to those atoms.", "The values leave out spin–orbit coupling.", "The remaining notes are on the crystal's structure and ground state.", "Tm is calculated as trivalent, with its 4f electrons held in the core, so their moment and levels are left out. Its PAW file is pslibrary's, regenerated with an added f projector that was set by agreement with VASP.", "Tm's empty 4f level may really lie below the conduction band, and narrow the gap.", "The gap in r²SCAN+rVV10 is usually too narrow, unless a real 4f level lies inside it.", "With spin–orbit coupling a gap in r²SCAN+rVV10 is usually too narrow, so it needn't be nearer the real one than the gap without.", "The ground state's values with spin–orbit coupling are our DFT code's without it, plus the changes that VASP finds in r²SCAN, since our DFT code can't add it with our PAW files that hold 4f electrons in the core."], "caution": "The crystal's structure or ground state is in some doubt; see the notes after the results.", "values": {"mean_charges_e": {"Cs": 0.87, "Pb": 1.22, "Tm": 2.04, "Br": -0.69}, "mean_basin_volumes_Å3": {"Cs": 40.4, "Pb": 25.5, "Tm": 14.8, "Br": 43.1}}, "structure": {"cell": {"a": 7.576, "c": 7.449}, "sites": [["Cs", "1a", 0, 0, 0], ["Pb", "1d", "1/3", "2/3", 0.5], ["Tm", "1f", "2/3", "1/3", 0.5], ["Br", "6l", 0.3913, 0.0258, 0.7201]], "relaxed_in": "r²SCAN+rVV10", "starting_structure": "a calculated one from the Alexandria database"}, "ground_state": {"method": "r²SCAN+rVV10", "program": "our DFT code", "energy_above_hull_meV_per_atom": 47, "magnetic_order_without_4f_moments": "none"}, "notes_on_the_results": {"notes": ["The basins leave out 8% of the cell, where the density is under 0.001 electrons per bohr³.", "The remaining notes are on the crystal's structure and ground state.", "The ground state's band edges weren't searched for again with spin–orbit coupling, so its gap with that may be too wide."]}, "run_times": {"this_property": ["Our DFT code, r²SCAN+rVV10 single point with Bader charges (9 atoms, 5×5×5 k-mesh): 40 s on 4 vCPUs (Intel Xeon)."]}}